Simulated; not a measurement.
{"material": "amorphous Fe₆₇B₂₇Ta₆", "nominal_atomic_percent": {"B": 27.0, "Fe": 67.0, "Ta": 6.0}, "how_its_cells_were_made": "The learned potential PET-OMat-S 1.0 cooled 4 melts of about 100 atoms (starting temperature 2500 to 2600 K) at 68 to 73 K/ps, with its pressure corrected to DFT's, to 45% of their starting temperature, and then to 300 K in a few ps. VASP, in r²SCAN at one k-point, with collinear spin from a ferromagnetic start, then relaxed each glass's atoms and volume at 0 K. So fast a quench leaves more disorder than a real glass has, and the composition may really crystallise or unmix.", "cell": "Number 1 of 4. One cell's values scatter about the glass's.", "atoms_in_the_cell": {"B": 26, "Fe": 65, "Ta": 6}, "structure": {"method": "A learned potential's quench, relaxed in r²SCAN by VASP.", "cubic_cell_side_angstrom": 10.029, "positions_angstrom": {"B": [[1.08, 1.42, 8.33], [5.18, 9.58, 0.09], [4.37, 0.82, 1.01], [7.72, 9.38, 7.59], [1.18, 6.65, 7.77], [8.45, 1.81, 0.01], [4.07, 4.53, 5.4], [2.85, 0.97, 1.98], [5.52, 3.27, 2.77], [2.64, 6.01, 3.17], [7.96, 5.76, 0.79], [2.78, 2.44, 2.97], [6.33, 3.37, 7.0], [5.86, 6.94, 8.26], [0.02, 8.21, 4.29], [9.44, 3.6, 2.47], [1.79, 3.62, 0.6], [9.3, 2.29, 3.57], [9.36, 3.59, 7.74], [4.48, 5.86, 8.63], [1.08, 9.22, 5.22], [8.24, 9.11, 1.35], [5.62, 7.57, 5.08], [4.59, 10.0, 7.16], [1.83, 8.77, 0.06], [0.62, 2.25, 4.71]], "Fe": [[4.31, 7.57, 7.13], [0.12, 5.01, 1.05], [0.38, 7.3, 9.63], [0.2, 5.18, 6.68], [6.18, 9.33, 5.86], [1.42, 7.25, 5.83], [9.21, 7.28, 1.51], [0.13, 2.8, 9.55], [2.38, 8.04, 3.7], [2.03, 6.89, 1.3], [3.48, 9.0, 1.51], [2.75, 7.08, 9.0], [6.17, 9.6, 1.84], [3.52, 9.3, 8.85], [5.72, 3.13, 5.01], [4.66, 1.46, 3.09], [4.56, 0.99, 5.36], [2.15, 0.86, 0.03], [4.92, 7.42, 0.11], [1.92, 5.08, 4.92], [8.95, 6.51, 5.08], [4.75, 9.02, 3.79], [5.42, 5.24, 6.85], [7.05, 7.23, 6.58], [4.77, 1.37, 9.0], [7.54, 2.98, 8.59], [7.48, 3.2, 3.26], [6.58, 5.45, 9.29], [6.69, 7.17, 1.75], [2.29, 0.6, 3.99], [5.86, 8.99, 8.29], [2.67, 3.0, 8.85], [3.51, 5.13, 0.37], [1.32, 4.97, 9.03], [2.93, 5.26, 7.2], [8.92, 5.25, 8.96], [5.93, 4.81, 1.52], [6.98, 0.9, 4.05], [4.21, 3.03, 6.92], [3.86, 6.55, 4.94], [5.14, 3.7, 9.08], [4.43, 6.76, 2.47], [9.05, 1.09, 7.94], [9.81, 0.07, 9.97], [7.81, 4.87, 6.68], [8.97, 9.21, 5.97], [8.09, 3.7, 0.84], [2.81, 2.78, 5.0], [9.76, 4.18, 4.46], [0.91, 0.93, 6.14], [2.88, 1.11, 7.36], [1.18, 3.1, 6.87], [7.22, 0.31, 9.64], [3.11, 9.17, 5.84], [3.94, 4.36, 3.35], [0.56, 6.48, 3.27], [6.25, 2.15, 1.08], [8.47, 1.03, 1.99], [3.75, 2.85, 1.14], [8.34, 5.42, 2.8], [9.73, 0.41, 4.06], [1.71, 4.21, 2.57], [6.48, 1.27, 7.14], [9.23, 7.27, 7.43], [0.91, 1.98, 2.03]], "Ta": [[6.33, 5.53, 4.26], [1.06, 9.09, 7.83], [8.44, 2.42, 5.83], [0.7, 9.21, 2.12], [7.73, 8.33, 3.74], [7.77, 7.78, 9.44]]}}, "density": {"method": "The volume that VASP's r²SCAN gave after the learned potential's quench.", "known_error": "Against 31 measured amorphous metals it was 3% high on average, and its root-mean-square error in a change was 9%.", "g_per_cm3": 8.23}}